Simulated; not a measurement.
{"formula": "Cu2MnSnS4", "space_group": "I-42m", "property": "core-level binding energy in X-ray photoemission", "of": {"line": "S 2p3/2"}, "method": {"name": "HSE06 without the valence electrons' spin–orbit coupling, with a core electron taken out of one atom in a supercell of 48 atoms, and the valence electrons relaxed (ΔSCF)", "program": "dft", "known_error": "In our tests without moments, this calculation in HSE06 missed 25 measured lines of B to Ti by 0.45 eV on average, mostly on the low side."}, "notes": ["The spins were started in the crystal's antiferromagnetic order.", "Counted from the valence band's top, an energy tells as much of that top as of the atom's charge, and a spectrum that is counted from the Fermi level would lie higher.", "The energies are the calculation's own, with no measured line to set their scale. In the supercell, the DFT code's search for a lower state of the electrons was off. Satellites, vibrations and surfaces are left out.", "The remaining notes are on the crystal's structure and ground state.", "r²SCAN can choose the wrong magnetic order, or give one to a crystal that really has none."], "caution": "The crystal's structure or ground state is in some doubt; see the notes after the results.", "values": {"binding_energy_from_the_valence_band_top_eV": 161.22, "counted_from": "the valence band's top"}, "structure": {"cell": {"a": 5.485, "c": 10.806}, "sites": [["Cu", "4d", 0, 0.5, 0.25], ["Mn", "2a", 0, 0, 0], ["Sn", "2b", 0, 0, 0.5], ["S", "8i", 0.2482, 0.2482, 0.1349]], "relaxed_in": "r²SCAN", "starting_structure": "a calculated one from the Materials Project"}, "ground_state": {"method": "r²SCAN", "program": "dft", "energy_above_hull_meV_per_atom": 8, "magnetic_order": "antiferromagnetic"}, "notes_on_the_results": {"notes": ["The same calculation in plain r²SCAN gives 163.84 eV. Part of that difference is the core's own, and alike in all of the element's crystals.", "The hole leaves the supercell charged. The DFT code adds 0.19 eV for its periodic images, with the electrons' permittivity of 10.6 to 11.8 that it gives in PBEsol+U.", "The remaining notes are on the crystal's structure and ground state.", "Without a U, the gap in r²SCAN of a compound with moments on an open d shell can be several times too narrow."]}, "run_times": {"this_property": ["HSE06 single point (16 atoms, 24 k-points, spin-polarised): 60 s on 16 vCPUs (AMD EPYC).", "PBEsol+U DFPT permittivity and Born charges with their ground state (16 atoms, 120 k-points, 240-point k-mesh for the density and further k-points of its own for the field's response, spin-polarised): 3.8 min on 32 vCPUs (AMD EPYC).", "pydefect, image-charge correction: 2 s on 4 vCPUs (Intel Xeon).", "HSE06 ΔSCF core-level binding energy from a ground state and a core-hole run (48 atoms, 8 k-points, spin-polarised): 93 min on 32 vCPUs (AMD EPYC).", "r²SCAN single point (16 atoms, 24 k-points, spin-polarised): 17 s on 4 vCPUs (AMD EPYC).", "r²SCAN ΔSCF core-level binding energy from a ground state and a core-hole run (48 atoms, 8 k-points, spin-polarised): 2.8 min on 16 vCPUs (AMD EPYC).", "Together these used 53 vCPU-hours."]}}